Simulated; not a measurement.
{"formula": "Cu2CdSiSe4", "space_group": "Pmn2_1", "property": "point defect", "of": {"defect": "Dy on Cd's site"}, "method": {"name": "r²SCAN supercell at one k-point, searched from several starting structures in PBEsol, corrected for its size, and set against HSE06's band edges, with the 4f electrons of Dy held in the core, as many as Dy³⁺ has", "program": "VASP 6.6.1, with our DFT code for the band edges and the permittivity, and pydefect 0.10.1 for the correction", "known_error": "This sort of defect wasn't checked systematically, but donors' levels deeper than 0.1 eV were 0.4 eV from measured ones on average, and anion vacancies' 0.6 eV; any level at which the 4f shell of Dy gains or loses an electron is missing, and so is any charge that needs one; formation energies were 0.5 eV off for Schottky and Frenkel pairs, nearly all in halides, and a like calculation of neutral oxygen vacancies was 0.8 eV off."}, "notes": ["Charges from +1 to −1 were calculated, in a supercell of 48 atoms whose images lie 9.5 Å apart. There, at one mean-value k-point, away from Γ, VASP relaxed eleven defect structures with PBEsol, and then, with r²SCAN, the best at each charge that the defect held. A relaxation stops, often at its first step in the second functional, once it is predicted to gain under 4 meV more in the first or 8 meV in the second, and that gain is counted. One that runs out of steps may have up to 50 meV left. The size correction (after Kumagai and Oba) uses a static permittivity of 10.0 to 11.0 by axis.", "The 4f electrons of Dy are held in the core, so any band edge, level or trapping that they would bring is left out.", "A DX centre isn't ruled out, since the search has missed that deep state of charge −1 in other such donors. Only the nearest neighbours are listed, so longer bonds may be left out.", "The remaining notes are on the crystal's structure and ground state.", "r²SCAN puts Cu's and Ag's filled d levels too high, so such a compound's gap is typically 0.6 to 1.1 eV too narrow, and can close."], "structure": {"cell": {"a": 8.016, "b": 6.809, "c": 6.569}, "sites": [["Cu", "4b", 0.2521, 0.1755, 0], ["Cd", "2a", 0, 0.6514, 0.0052], ["Si", "2a", 0, 0.3218, 0.5073], ["Se", "2a", 0, 0.2924, 0.1576], ["Se", "2a", 0, 0.6474, 0.6003], ["Se", "4b", 0.2277, 0.1572, 0.635]], "relaxed_in": "r²SCAN", "starting_structure": "a calculated one from the Materials Project"}, "values": {"host_band_gap_eV": 1.57, "stable_charges": [1, 0], "further_charges_may_be_stable": true, "transition_levels": [{"charges": "+1/0", "above_valence_band_eV": 1.55, "below_conduction_band_eV": 0.02, "kind": "shallow donor"}], "formation_energy_with_fermi_level_at_valence_band_top_eV": {"+1": 0.52, "0": 2.07, "-1": 4.03}, "formation_energy_with_fermi_level_in_mid_gap_eV": 1.31, "growth_for_these_energies": {"favours_the_defect": "most", "chemical_potentials_from_elements_at_0_K_eV": {"Dy": -4.58, "Cd": -0.94}, "in_equilibrium_with": ["solid Cu₄Si from our own calculations", "solid SiSe₂ from the Materials Project", "solid Cu₃SiSe₄ from OQMD", "solid Dy₃CuSiSe₇ from the Materials Project"]}}, "ground_state": {"method": "r²SCAN", "program": "our DFT code", "energy_above_hull_meV_per_atom": 0, "magnetic_order": "none"}, "notes_on_the_results": {"notes": ["Aligned by the mean electrostatic potential, HSE06's valence-band top lies 0.62 eV below r²SCAN's, and its conduction-band bottom 0.15 eV above r²SCAN's, whose gap is 0.80 eV with the supercell's settings. Unless it is said below, a deep level stays put while those edges move, so its depth changes by that edge's shift.", "The level (+1/0) is shallow: no deeper state of its electron was found by a search that began in PBEsol, and a hydrogen-like model with a calculated band mass of 0.14 free-electron masses binds it by roughly 0.017 eV. No negative state was found to be stable in the gap (though the crossing (+1/−1) lies only 0.18 eV inside the conduction band).", "At a charge of +1, it has 6 Se at 2.70 to 3.14 Å and 4 Cu at 2.95 to 3.27 Å, where Cd had 4 Se at 2.64 to 2.68 Å, and lies 1.9 Å off the site.", "At a charge of −1 it or the atoms near it can rearrange, but the best such structure that was found misses being stable by 0.39 eV where it comes nearest: it has 6 Se at 2.76 to 3.27 Å and 2 Cu at 3.24 to 3.28 Å, where Cd had 4 Se at 2.64 to 2.68 Å, and lies 1.4 Å off the site, and one Se atom has moved 1.3 Å towards the defect's site."]}, "run_times": {"this_property": ["Our DFT code, r²SCAN single point (16 atoms, 36 k-points): 22 s on 4 vCPUs (AMD EPYC).", "Our DFT code, HSE06 single point with band energies (16 atoms, 54 k-points, bands at 1 k-point): 3.5 min on 16 vCPUs (AMD EPYC).", "Our DFT code, r²SCAN single point with band energies (16 atoms, 54 k-points, bands at 4 k-points): 33 s on 4 vCPUs (AMD EPYC).", "Our DFT code, r²SCAN DFPT Γ-point phonons, permittivity and Born charges with their ground state (16 atoms, 120 k-points, further k-points of its own for the field's response): 5.0 min on 16 vCPUs (AMD EPYC).", "pydefect, finite-size charge corrections, 10 runs: 2 s each on 4 vCPUs (AMD EPYC), summing to 20 s.", "Its runs, timed or not, include those on the perfect crystal, and any on an element, but not those behind its hull of competing phases."]}}